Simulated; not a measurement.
{"formula": "Ti2SnC", "space_group": "P6_3/mmc", "property": "the elastic constants, and the bulk, shear and Young's moduli", "method": {"name": "small strains, starting from the crystal as relaxed in r²SCAN", "program": "VASP 6.6.1", "run_in": "r²SCAN", "as_run": ["VASP strained the relaxed crystal, in r²SCAN."], "in_general": "The cell is strained slightly along each independent direction, its atoms are relaxed, and the elastic constants are read from the stresses, in the ground state's own method and magnetic order. The moduli are Hill's means for a dense polycrystal at 0 K. They say how a perfect crystal gives at first, and nothing of when it yields or breaks. Our DFT code, VASP or ABINIT gives the forces and stresses, and our own scripts fit the constants to them. Outside our DFT code they also relax the atoms, and they correct VASP's stress for its cutoff."}, "notes": ["VASP strained the relaxed crystal, in r²SCAN."], "structure": {"cell": {"a": 3.167, "c": 13.723}, "sites": [["Ti", "4f", "1/3", "2/3", 0.5808], ["Sn", "2c", "1/3", "2/3", 0.25], ["C", "2a", 0, 0, 0]], "relaxed_in": "r²SCAN", "starting_structure": "a calculated one from the Materials Project"}, "values": {"bulk_modulus_in_GPa": 144, "shear_modulus_in_GPa": 100, "Young's_modulus_in_GPa": 243}, "notes_on_the_results": {"notes": ["Elastic constants in GPa (atoms relaxed under strains of about 2%, x along a and y in the plane of a and b): C₁₁ = 277, C₁₂ = 84.7, C₁₃ = 73.4, C₃₃ = 278, C₄₄ = 102.", "A polycrystal, by Hill's mean: bulk modulus 144 GPa, shear modulus 99.8 GPa, Young's modulus 243 GPa, Poisson's ratio 0.22."]}, "run_times": {"this_calculation": ["The learned potential PET-OMat, finite-difference Hessian to precondition DFT's relaxation, 4 runs (8 atoms): 9 to 11 s each on 4 vCPUs (AMD EPYC), summing to 40 s.", "VASP, r²SCAN relaxation in a fixed cell for the elastic constants, 2 runs (8 atoms, 2,205 k-points, 3 steps): 9.7 to 13 min each on 16 vCPUs.", "VASP, r²SCAN relaxation in a fixed cell for the elastic constants, 2 runs (8 atoms, 2,205 k-points, 3 steps): 32 to 37 min each on 32 vCPUs (AMD EPYC).", "Together these used 43 vCPU-hours."]}}